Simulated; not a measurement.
{"series": "Ions by the loss of Cl from SiHClₙ, in the gas", "what_changes": "the number of Cl ligands, n", "about": "These values are gathered from the members' own records, and the series may have further members that aren't given here. A pair of members is compared in the methods that have both. The methods disagree on it if two put it in opposite orders, each by more than any stated margin, and it's otherwise too close to tell if one is within that margin. Signs are counted likewise. A percentage is null where the mean size is within the margin. Agreement between methods doesn't show that they're right.", "quantities": [{"quantity": "the threshold at 0 K of dissociative attachment, with the electron on what is lost, in eV", "methods_and_checks": ["A threshold is the least energy that an electron has to bring for the parts at rest, with no barrier or resonance calculated, and a negative one means that the step gives out energy. Single points in PySCF, in a triple-zeta basis with diffuse functions (quadruple zeta for CCSD(T)), on ωB97X-D3(BJ) structures, with a shared spin–orbit shift and, unless the value is vertical, zero-point energy. A member may never have been made. Each ion has the lowest form that any start reached. Other isomers weren't searched for, and may lie lower. Thresholds of attachment aren't checked against measurements."], "members": [{"member": "e⁻ + SiHCl → SiH + Cl⁻", "ωB97M-V": 0.92, "PBE0-D3(BJ)": 0.87, "r²SCAN-D4": 0.84, "B2GP-PLYP-D3(BJ)": 0.84, "CCSD(T)": 0.86}, {"member": "e⁻ + SiHCl2 → SiHCl + Cl⁻", "ωB97M-V": -0.34, "PBE0-D3(BJ)": 0.01, "r²SCAN-D4": 0.11, "B2GP-PLYP-D3(BJ)": -0.14, "CCSD(T)": -0.24}, {"member": "e⁻ + SiHCl3 → SiHCl2 + Cl⁻", "ωB97M-V": 1.2, "PBE0-D3(BJ)": 1.09, "r²SCAN-D4": 1.03, "B2GP-PLYP-D3(BJ)": 1.14, "CCSD(T)": 1.21}], "agreement": {"margin": 0.05, "all methods": {"on_each_member's_sign": {"agree": 2, "disagree": 1}, "on_each_pair's_order": {"agree": 3, "disagree": 0}}, "PBE0-D3(BJ) against ωB97M-V": {"on_each_member's_sign": {"agree": 2, "disagree": 0, "too_close_to_tell": 1}, "on_each_pair's_order": {"agree": 3, "disagree": 0}, "mean_difference": 0.0633, "mean_absolute_difference_as_percent_of_the_mean_size": 20.7, "mean_absolute_difference_in_changes_between_members_as_percent_of_their_mean_size": 29.9}, "r²SCAN-D4 against ωB97M-V": {"on_each_member's_sign": {"agree": 2, "disagree": 1}, "on_each_pair's_order": {"agree": 3, "disagree": 0}, "mean_difference": 0.0667, "mean_absolute_difference_as_percent_of_the_mean_size": 28.5, "mean_absolute_difference_in_changes_between_members_as_percent_of_their_mean_size": 40.3}, "B2GP-PLYP-D3(BJ) against ωB97M-V": {"on_each_member's_sign": {"agree": 3, "disagree": 0}, "on_each_pair's_order": {"agree": 3, "disagree": 0}, "mean_difference": 0.02, "mean_absolute_difference_as_percent_of_the_mean_size": 13.8, "mean_absolute_difference_in_changes_between_members_as_percent_of_their_mean_size": 18.2}, "CCSD(T) against ωB97M-V": {"on_each_member's_sign": {"agree": 3, "disagree": 0}, "on_each_pair's_order": {"agree": 3, "disagree": 0}, "mean_difference": 0.0167, "mean_absolute_difference_as_percent_of_the_mean_size": 6.9, "mean_absolute_difference_in_changes_between_members_as_percent_of_their_mean_size": 10.4}}}, {"quantity": "the threshold at 0 K of dissociative ionisation, in eV", "methods_and_checks": ["A threshold is the least energy that an electron has to bring for the parts at rest, with no barrier or resonance calculated, and a negative one means that the step gives out energy. Single points in PySCF, in a triple-zeta basis with diffuse functions (quadruple zeta for CCSD(T)), on ωB97X-D3(BJ) structures, with a shared spin–orbit shift and, unless the value is vertical, zero-point energy. A member may never have been made. Each ion has the lowest form that any start reached. Other isomers weren't searched for, and may lie lower. The check that follows covers only the members that are marked as within it. On 16 measured thresholds of dissociative ionisation (of halomethanes, three hydrides and three carbonyls), ωB97M-V is off by a mean of 0.25 eV (2.1%), which passes the limit of 3% that was set beforehand, as do its trends."], "members": [{"member": "e⁻ + SiHCl → SiH⁺ + Cl + 2 e⁻", "ωB97M-V": 12.24, "PBE0-D3(BJ)": 12.46, "r²SCAN-D4": 12.61, "B2GP-PLYP-D3(BJ)": 12.22, "CCSD(T)": 12.3}, {"member": "e⁻ + SiHCl2 → SiHCl⁺ + Cl + 2 e⁻", "ωB97M-V": 12.38, "PBE0-D3(BJ)": 12.52, "r²SCAN-D4": 12.58, "B2GP-PLYP-D3(BJ)": 12.38, "CCSD(T)": 12.46}, {"member": "e⁻ + SiHCl3 → SiHCl2⁺ + Cl + 2 e⁻", "ωB97M-V": 12.47, "PBE0-D3(BJ)": 12.51, "r²SCAN-D4": 12.53, "B2GP-PLYP-D3(BJ)": 12.41, "CCSD(T)": 12.5}], "agreement": {"margin": 0.05, "all methods": {"on_each_member's_sign": {"agree": 3, "disagree": 0}, "on_each_pair's_order": {"agree": 0, "disagree": 1, "too_close_to_tell": 2}}, "PBE0-D3(BJ) against ωB97M-V": {"on_each_member's_sign": {"agree": 3, "disagree": 0}, "on_each_pair's_order": {"agree": 1, "disagree": 0, "too_close_to_tell": 2}, "mean_difference": 0.133, "mean_absolute_difference_as_percent_of_the_mean_size": 1.1, "mean_absolute_difference_in_changes_between_members_as_percent_of_their_mean_size": 78.3}, "r²SCAN-D4 against ωB97M-V": {"on_each_member's_sign": {"agree": 3, "disagree": 0}, "on_each_pair's_order": {"agree": 0, "disagree": 1, "too_close_to_tell": 2}, "mean_difference": 0.21, "mean_absolute_difference_as_percent_of_the_mean_size": 1.7, "mean_absolute_difference_in_changes_between_members_as_percent_of_their_mean_size": 134.8}, "B2GP-PLYP-D3(BJ) against ωB97M-V": {"on_each_member's_sign": {"agree": 3, "disagree": 0}, "on_each_pair's_order": {"agree": 2, "disagree": 0, "too_close_to_tell": 1}, "mean_difference": -0.0267, "mean_absolute_difference_as_percent_of_the_mean_size": 0.2, "mean_absolute_difference_in_changes_between_members_as_percent_of_their_mean_size": 26.1}, "CCSD(T) against ωB97M-V": {"on_each_member's_sign": {"agree": 3, "disagree": 0}, "on_each_pair's_order": {"agree": 2, "disagree": 0, "too_close_to_tell": 1}, "mean_difference": 0.0567, "mean_absolute_difference_as_percent_of_the_mean_size": 0.5, "mean_absolute_difference_in_changes_between_members_as_percent_of_their_mean_size": 21.7}}}, {"quantity": "the threshold at 0 K of dissociative attachment, with the electron on what remains, in eV", "methods_and_checks": ["A threshold is the least energy that an electron has to bring for the parts at rest, with no barrier or resonance calculated, and a negative one means that the step gives out energy. Single points in PySCF, in a triple-zeta basis with diffuse functions (quadruple zeta for CCSD(T)), on ωB97X-D3(BJ) structures, with a shared spin–orbit shift and, unless the value is vertical, zero-point energy. A member may never have been made. Each ion has the lowest form that any start reached. Other isomers weren't searched for, and may lie lower. Thresholds of attachment aren't checked against measurements."], "members": [{"member": "e⁻ + SiHCl → SiH⁻ + Cl", "ωB97M-V": 3.38, "PBE0-D3(BJ)": 3.04, "r²SCAN-D4": 2.94, "B2GP-PLYP-D3(BJ)": 3.21, "CCSD(T)": 3.13}, {"member": "e⁻ + SiHCl2 → SiHCl⁻ + Cl", "ωB97M-V": 2.2, "PBE0-D3(BJ)": 2.24, "r²SCAN-D4": 2.31, "B2GP-PLYP-D3(BJ)": 2.25, "CCSD(T)": 2.15}, {"member": "e⁻ + SiHCl3 → SiHCl2⁻ + Cl", "ωB97M-V": 2.36, "PBE0-D3(BJ)": 2.39, "r²SCAN-D4": 2.47, "B2GP-PLYP-D3(BJ)": 2.4, "CCSD(T)": 2.39}], "agreement": {"margin": 0.05, "all methods": {"on_each_member's_sign": {"agree": 3, "disagree": 0}, "on_each_pair's_order": {"agree": 3, "disagree": 0}}, "PBE0-D3(BJ) against ωB97M-V": {"on_each_member's_sign": {"agree": 3, "disagree": 0}, "on_each_pair's_order": {"agree": 3, "disagree": 0}, "mean_difference": -0.09, "mean_absolute_difference_as_percent_of_the_mean_size": 5.2, "mean_absolute_difference_in_changes_between_members_as_percent_of_their_mean_size": 32.2}, "r²SCAN-D4 against ωB97M-V": {"on_each_member's_sign": {"agree": 3, "disagree": 0}, "on_each_pair's_order": {"agree": 3, "disagree": 0}, "mean_difference": -0.0733, "mean_absolute_difference_as_percent_of_the_mean_size": 8.3, "mean_absolute_difference_in_changes_between_members_as_percent_of_their_mean_size": 46.6}, "B2GP-PLYP-D3(BJ) against ωB97M-V": {"on_each_member's_sign": {"agree": 3, "disagree": 0}, "on_each_pair's_order": {"agree": 3, "disagree": 0}, "mean_difference": -0.0267, "mean_absolute_difference_as_percent_of_the_mean_size": 3.3, "mean_absolute_difference_in_changes_between_members_as_percent_of_their_mean_size": 18.6}, "CCSD(T) against ωB97M-V": {"on_each_member's_sign": {"agree": 3, "disagree": 0}, "on_each_pair's_order": {"agree": 3, "disagree": 0}, "mean_difference": -0.09, "mean_absolute_difference_as_percent_of_the_mean_size": 4.2, "mean_absolute_difference_in_changes_between_members_as_percent_of_their_mean_size": 23.7}}}]}